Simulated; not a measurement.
{"formula": "TiRuRhPt", "space_group": "Pmmm", "property": "orbital make-up of the electronic states", "method": {"name": "r²SCAN, with Löwdin's projections of the states", "program": "our DFT code", "known_error": "In our tests on 61 crystals, our DFT code and VASP agreed within 0.05 eV on a centre and 1 point on a share nine times in ten, but another choice of orbitals often changes a share by 10 to 60% of itself, and typically moves a centre by 0.1 eV, or by 0.3 for an early metal's d and 0.7 for a metal's p."}, "notes": ["Our DFT code projects the states on free atoms' orbitals, made orthogonal by Löwdin's method, and our own script averages over energy, so counts and shares are approximate.", "A shell's centre is the mean energy of the middle 80% of its filled states, over all its element's atoms, and its marks are the means around their 10% and 90% points. Its count includes its share of the bonds, so a formally empty shell has one too.", "Energies are from the Fermi level, and states are counted down to −12 eV, or −17 for Ti 3d. A shell may have gaps between its marks, so its centre is a mean and needn't be a level. Weight in a distant band can pull a mark far out, and the centre too.", "Densities of states are of both spins, and are converged to about 5%, except beside narrow peaks and in dips. Those at the Fermi level are averaged over about 0.1 eV, so beside a steep edge they take in its tail.", "The rest of the states lies in shells that aren't named, such as most elements' outer s, or in no orbital, as between the atoms. Most metals' empty p shells aren't projected on, so their neighbours' counts and shares take in part of that weight.", "These states are calculated without spin–orbit coupling, which would split Pt 5d."], "structure": {"cell": {"a": 3.813, "b": 3.829, "c": 3.905}, "sites": [["Ti", "1a", 0, 0, 0], ["Ru", "1f", 0.5, 0.5, 0], ["Rh", "1d", 0.5, 0, 0.5], ["Pt", "1g", 0, 0.5, 0.5]], "relaxed_in": "r²SCAN", "starting_structure": "a calculated one from the Alexandria database"}, "values": {"filled_shells": {"Ti 3d": {"electrons_per_atom": 2.8, "centre_eV": -2.38, "lower_mark_eV": -5.3, "upper_mark_eV": -0.4}, "Ru 4d": {"electrons_per_atom": 7.3, "centre_eV": -2.42, "lower_mark_eV": -5.2, "upper_mark_eV": -0.5}, "Rh 4d": {"electrons_per_atom": 8.2, "centre_eV": -2.91, "lower_mark_eV": -5.3, "upper_mark_eV": -0.9}, "Pt 5d": {"electrons_per_atom": 8.8, "centre_eV": -4.09, "lower_mark_eV": -5.6, "upper_mark_eV": -1.5}}, "states_at_the_fermi_level_per_eV_per_atom": 0.83, "mean_states_per_eV_per_atom_in_ranges_from_the_fermi_level": {"−1.5 to 0 eV": 1.13, "−0.3 to 0 eV": 0.97, "0 to 0.3 eV": 0.68, "0 to 1.5 eV": 0.52}, "shares_at_the_fermi_level_percent": {"Ru 4d": 39, "Rh 4d": 18, "Ti 3d": 17, "Pt 5d": 10, "the rest": 16}, "states_at_the_fermi_level_per_eV_per_atom_of_its_element": {"Ti 3d": 0.57, "Ru 4d": 1.3, "Rh 4d": 0.59, "Pt 5d": 0.32}}, "ground_state": {"method": "r²SCAN", "program": "our DFT code", "energy_above_hull_meV_per_atom": 55, "magnetic_order": "none"}, "notes_on_the_results": {"notes": ["Within 1.5 eV of the Fermi level the density of states, per eV and atom and averaged over about 0.1 eV, is highest (1.42) at −1.35 eV. Within 1.5 eV of the Fermi level it is lowest (0.24) at +1.30 eV."]}, "run_times": {"this_property": ["Our DFT code, r²SCAN single point with density of states (4 atoms, 9×9×9 k-mesh, 17×17×17 k-mesh for the density of states): 31 s on 4 vCPUs (AMD EPYC)."]}}